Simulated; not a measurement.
{"material": "amorphous SiO₂/largely crystalline HfO₂ with an oxide layer of 75% B and 25% Tm", "family": "dipole layers between amorphous silica and largely crystalline hafnia", "design": {"dopant": "Tm", "codopant": "B", "share": 75}, "added_cations_1e14_per_cm2": {"B": 5.44, "Tm": 1.81}, "method": "Learned potentials made this structure. NEP89 quenched the two films, and PET-MAD relaxed them, and then, with every mass set to 25 u, melted the middle of the stack at 5000 K, held it at 3200 K for 4.5 ps, cooled it to 1400 K in 9 ps and then to 100 K, and relaxed it. r²SCAN in our DFT code at 500 eV (PAW, Γ point, dipole correction) then relaxed it for up to 12 steps, towards 0.12 eV/Å. Atoms tagged 0 stayed where the potentials put them, and those tagged 2 moved as one body. The undoped stacks' and crystalline oxides' values were calculated beforehand in our DFT code, with the same PAW files. A threshold shift is the vacuum step of a blank, which is the same stack with a layer of HfO₂, less this stack's. The learned potential is poor for open 4f shells, so it melted Lu in place of Tm, and only the DFT relaxation tells the two apart. There Tm is trivalent, with its 4f electrons held in the core, so their levels are left out of the gap.", "check_against_measurements": {"summary": "This method missed its check against measured shifts twice. At first, against the stack with no layer, only three of La, Al, Y, Mg and Sc had the right sign, where four were asked. The blank was brought in after that, and Ti, Ta, Sr and three lanthanides were tried, the last with Y standing in for them in the melt. Differences between layers were then 0.32 V off (root mean square), where 0.25 was allowed and predicting no change gives 0.44. Against the blank, ten of the 11 shifts were too negative, and two of the three measured as positive weren't reproduced. The most negative shift was about twice the largest reported for it, and for the four new elements with negative measured shifts, differences were no better than predicting none. So the check supports a large change's direction, and not its size. Most measured doses are unknown, and two values are inferred from abstracts. The other elements, and the gap, thickness and energy, are unchecked.", "properties": {"threshold shift": {"bar": "missed, with differences between layers 0.32 V off, where 0.25 was allowed and predicting no change gives 0.44, and two of three measured positive shifts not reproduced", "least_change_taken_as_resolved": "0.75 V"}}}, "limits": "There is no silicon channel, gate metal or fixed charge, and the layer was put at the interface by hand. The potentials have no explicit long-range electrostatics. PET-MAD's energies favour large dipoles more than r²SCAN's do, so it probably exaggerates differences between layers. The slab's free faces can set its gap. The melt's height is fixed by an assumed volume for each oxide, which the added thickness mostly repeats.", "caution": "Some of these results are doubtful; see the notes after them.", "zero_of_the_shifts": "The blank only adds HfO₂ to HfO₂, which should shift nothing, yet its vacuum step lies 0.26 ± 0.05 V from that of the stack with no layer, for an unknown cause. So the zero of these shifts is unsure by about that much, and those from the blank were mostly more negative than the measured ones. This layer's mean shift is negative from the blank and positive from the stack with no layer, so the calculation doesn't show which way it moves a threshold.", "cells": 127, "threshold_shift_V": {"mean": -0.228, "standard_error": 0.086}, "added_thickness_angstrom": {"mean": 2.253, "standard_error": 0.025}, "slab_gap_r2SCAN_plus_HSE06_opening_eV": {"mean": 5.014, "standard_error": 0.049}, "energy_per_cation_from_crystalline_oxide_eV": {"mean": 0.098, "standard_error": 0.03}, "single_cells_shifts_V": [0.48, -0.36, -1.29, -0.35, -1.15, 0.34, -1.28, 0.31, -0.28, -0.0, -1.04, -2.58, 0.39, 0.52, 0.78, -0.02, 0.71, -0.61, 1.21, 0.19, -0.35, -1.95, 2.19, -0.66, 0.89, -0.71, -0.54, -2.06, -1.12, -1.42, -0.75, -0.49, 0.54, 0.36, -0.71, -0.46, 0.17, -0.17, -1.08, 0.84, 0.28, -0.86, 0.63, -0.16, -1.37, 1.33, -0.43, 0.24, 0.06, -0.1, -0.28, -0.94, -0.68, 1.13, 0.67, 0.15, 0.08, -0.25, -0.66, 1.21, 0.15, -0.0, -1.2, -1.5, -0.2, 1.15, -0.17, -0.05, 0.51, -0.4, 1.39, -0.43, -0.05, 0.82, -0.29, 0.07, 0.07, 0.96, 0.07, -0.27, 0.38, -0.84, -0.21, 0.62, 0.77, -1.55, -0.33, -2.11, -0.2, 1.86, 0.07, 0.05, -0.67, 0.15, -0.47, -2.0, -2.11, -1.02, -0.91, -1.85, -1.41, -0.46, 0.26, -0.37, -0.33, -0.23, 1.09, -0.44, -0.76, 0.7, -1.76, -1.12, -0.22, 0.3, -4.5, 0.93, -1.11, 0.46, -0.75, 0.79, 0.89, 0.06, -1.07, 1.37, 0.09, 1.04, -1.16], "report": "Means over 127 cells, each ± its standard error. Learned potentials melted, quenched and relaxed them, and r²SCAN relaxed their middles further.\nLeft out: 1 because the gap was under 0.2 eV.\nThreshold shift from the blank: −0.23 ± 0.09 V. Single cells scatter by 0.97 V, with quartiles of −0.75, −0.20 and +0.37 V.\nThat is a dipole of −0.08 ± 0.03 D for each added cation, counted positive where the hafnia's side is positive.\nFrom the stack with no layer, the shift would be +0.04 ± 0.09 V. The check against measurements didn't settle which zero is better. The two zeros give opposite signs here.\nFormal ionic charges on the same atoms, with no electronic screening, would give −0.04 ± 0.29 V from the blank.\nIn 4 of the cells, HSE06 at fixed atoms moves the shift by −0.01 ± 0.01 V. That isn't included.\nNo measured shift was compared for B.\nNo measured shift was compared for Tm.\nB: effective coordination number 3.0, with B–O bonds of 1.37 Å. Of its oxygens, 26% also bind Si and 59% Hf. Its depths have a standard deviation of 1.8 Å.\nTm: effective coordination number 5.0, with Tm–O bonds of 2.20 Å. Of its oxygens, 37% also bind Si and 57% Hf. Its depths have a standard deviation of 1.8 Å.\nAgainst the stack with no layer, Si–O–Si bridges change by −0.7 ± 0.2 a cell, and oxygens on just one Si by +1.5 ± 0.4. Against the blank, whose HfO₂ itself opens about two bridges, they change by +1.3 ± 0.2 and −2.6 ± 0.4.\nThickness added to the stack with no layer: +2.25 ± 0.03 Å. The melt was held 2.20 Å taller, by an assumed 30.3 Å³ for each added cation with its oxygen, so this thickness mostly repeats an input.\nGap of the whole slab: 5.01 ± 0.05 eV, against 5.09 in the blank. It is r²SCAN's mean of 3.94 eV, plus the 1.07 eV that HSE06 adds in 4 of the cells.\nIn r²SCAN the highest filled state lies 95% on O, with 34% in the two unmelted outer layers. In r²SCAN the lowest empty state lies 52% on Hf, 43% on O, with 62% in the two unmelted outer layers. A state's shares are as our DFT code divides it among the atoms, and another division would give other shares.\nEnergy to take in a cation from B₂O₃ (space group 152, relaxed in r²SCAN in VASP) and Tm₂O₃ (space group 206, relaxed in r²SCAN in VASP): +0.10 ± 0.03 eV. It includes what the fast quench leaves in the glass.\nThe learned potential is poor for open 4f shells, so it melted Lu in place of Tm, and only the DFT relaxation tells the two apart. There Tm is trivalent, with its 4f electrons held in the core, so their levels are left out of the gap.\nr²SCAN's root mean square force on the melted atoms was 0.21 eV/Å before it relaxed them. The largest force left in a cell has a median of 0.10 eV/Å, and is at most 1.68.", "notes_on_the_results": {"known_limit": "Where our DFT code holds a lanthanide's 4f shell in the core, it uses pslibrary's PAW files with an added f projector. That projector was set by agreement with VASP, so a repeat in VASP isn't wholly independent. "}, "run_times": ["melt and quench of 2 cells with the learned potential PET-MAD, 64 runs (164 atoms): 2,099 to 4,952 s each on 4 vCPUs (AMD EPYC, Intel Xeon).", "r²SCAN relaxation in our DFT code, 128 runs (164 atoms): 104 to 811 s each on 16 vCPUs (AMD EPYC, Intel Xeon).", "HSE06 single point in our DFT code, 4 runs (164 atoms): 453 to 1,046 s each on 16 vCPUs (AMD EPYC, Intel Xeon)."]}